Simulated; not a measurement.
{"formula": "TbB2", "space_group": "P6/mmm", "property": "relaxed structure and ground state", "method": {"name": "r²SCAN+D3", "program": "our DFT code", "in_general": "The crystal is relaxed with density functional theory in our DFT code, a plane-wave PAW code, using r²SCAN+D3, with spin. That is r²SCAN, a meta-GGA functional, with the D3(BJ) correction for dispersion forces. DFT starts from a learned potential's guess (PET-MAD or PET-OMat) where that lies near the starting structure, and from the starting structure too where the guess goes far. A few collinear magnetic orders are tried wherever a moment survives, and the relaxation keeps the starting symmetry unless such an order lowers it. All this is at 0 K, for perfectly ordered crystals, without zero-point energy, spin–orbit coupling or a Hubbard U. D3 adds an attraction between pairs of atoms, whose strength goes by their elements and their numbers of neighbours. It is used with Becke–Johnson damping and without its three-body term. D4 has one, but its pair terms differ too, since they depend on charges and have other fitted numbers. In the binding between layers, chains or molecules, that difference outweighed the triples in about half of 38 crystals that we compared. For some elements the pairs' strength can change abruptly with the number of neighbours, which put steps of up to 75 meV per atom in the energies of their measured crystals as we scaled the cells. Such steps turned up with Cr, Mn, Fe, Co, Ni, Ge, Mo, Tc, Ru, Pd, In, Sn, W, Re, Tl and Pb, though seldom with some of them.", "caveats": ["Holding 4f in the core leaves false steps in formation energy. Beyond La's own error against measurement, our sesquioxides in plain r²SCAN are bound too weakly by 0.4 eV for each Pr, 0.25 for Nd and 0.1 for Sm, and too strongly by up to 0.1 for Tb to Er and 0.2 for Tm.", "The steps are smaller in alloys. The energy above competing phases mostly cancels these steps. A frozen 4f shell overstates the lanthanides' contraction. In our r²SCAN tests against measured cells, insulators' volumes were typically 2% too large with Pr or Nd and 1 to 2% too small with Dy to Tm, against 0.5% too large with Y, La or Lu.", "Our PAW files hold the 4f electrons of Tb in the core, as those of a trivalent ion, so its 4f moments and levels are left out unless a method treats that shell by name."]}, "notes": ["Tb is calculated as trivalent, with its 4f electrons held in the core, so their moment and levels are left out. Its PAW file is pslibrary's, regenerated by Quantum ESPRESSO 7.5's atomic code with an added f projector that was set by agreement with VASP.", "Holding 4f in the core leaves false steps in formation energy. Beyond La's own error against measurement, our sesquioxides in plain r²SCAN are bound too weakly by 0.4 eV for each Pr, 0.25 for Nd and 0.1 for Sm, and too strongly by up to 0.1 for Tb to Er and 0.2 for Tm. Gd's and Lu's, with 4f in the valence, are 0.15 and 0.2 too weak on that scale. The steps are smaller in alloys. The energy above competing phases mostly cancels these steps. A frozen 4f shell overstates the lanthanides' contraction. In our r²SCAN tests against measured cells, insulators' volumes were typically 2% too large with Pr or Nd and 1 to 2% too small with Dy to Tm, against 0.5% too large with Y, La or Lu."], "values": {"volume_Å3_per_atom": 12.14, "density_g_per_cm3": 8.23, "band_gap_eV": 0.0, "magnetic_order_without_4f_moments": "none"}, "structure": {"cell": {"a": 3.288, "c": 3.889}, "sites": [["Tb", "1a", 0, 0, 0], ["B", "2d", "1/3", "2/3", 0.5]], "relaxed_in": "r²SCAN+D3", "starting_structure": "a measured one from the Crystallography Open Database", "before_relaxation": {"space_group": "P6/mmm", "cell": {"a": 3.296, "c": 3.889}, "sites": [["Tb", "1a", 0, 0, 0], ["B", "2d", "1/3", "2/3", 0.5]]}}, "measured": ["Measured at an unlisted temperature: a = 3.296 Å and c = 3.889 Å (High Temperatures-High Pressures 22, 453, 1990; COD 1510844). The relaxed volume is 0.5% smaller."], "notes_on_the_results": {"notes": ["Relaxed TbB₂: space group P6/mmm, 3 atoms in the primitive cell, 12.14 Å³ per atom, 8.23 g/cm³", "Neighbours: Tb has 12 B at 2.72 Å and 6 Tb at 3.29 Å. B has 3 B at 1.90 Å and 6 Tb at 2.72 Å.", "Formation energy: −0.643 eV per atom, from hcp Tb (space group P6_3/mmc) and α-rhombohedral B (space group R-3m).", "Magnetism: no moments. No lower state came from starting with parallel spins. Tb's 4f moment is left out, since its 4f electrons are held in the core.", "Band gap (r²SCAN+D3): none, so it is a metal. The density of states at the Fermi level, averaged over about 0.1 eV, is 0.30 per eV per atom."]}, "run_times": {"this_calculation": ["Our DFT code, r²SCAN+D3 single point, 4 runs (3 atoms): from 3 s (294 k-points, spin-polarised) to 4 s (1,089 k-points, spin-polarised, light settings) on 4 vCPUs (AMD EPYC), summing to 14 s.", "Our DFT code, r²SCAN+D3 relaxation, 2 runs (3 atoms): 4 s (1,210 k-points, 6 steps) and 10 s (6,800 k-points, 7 steps) on 4 vCPUs (AMD EPYC).", "Our DFT code, r²SCAN+D3 single point with band energies (3 atoms, 1,440 k-points, bands at 414 k-points): 4 s on 4 vCPUs (AMD EPYC).", "s-dftd3, D3 dispersion energies at several volumes (3 atoms): 1 s on 4 vCPUs (AMD EPYC).", "Together these used 2.2 vCPU-minutes."]}}